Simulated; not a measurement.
{"formula": "Mg12PdIn3", "space_group": "P4/mmm", "property": "orbital make-up of the electronic states", "method": {"name": "r²SCAN, with Löwdin's projections of the states", "program": "our DFT code", "known_error": "In our tests on 61 crystals, our DFT code and VASP agreed within 0.05 eV on a centre and 1 point on a share nine times in ten, but another choice of orbitals often changes a share by 10 to 60% of itself, and typically moves a centre by 0.1 eV, or by 0.3 for an early metal's d and 0.7 for a metal's p."}, "notes": ["Our DFT code projects the states on free atoms' orbitals, made orthogonal by Löwdin's method, and our own script averages over energy, so counts and shares are approximate.", "A shell's centre is the mean energy of the middle 80% of its filled states, over all its element's atoms, and its marks are the means around their 10% and 90% points. Its count includes its share of the bonds, so a formally empty shell has one too.", "Energies are from the Fermi level, and states are counted down to −12 eV, or −17 for In 5s and In 5p. A shell may have gaps between its marks, so its centre is a mean and needn't be a level. Weight in a distant band can pull a mark far out, and the centre too.", "Densities of states are of both spins, and are converged to about 5%, except beside narrow peaks and in dips. Those at the Fermi level are averaged over about 0.1 eV, so beside a steep edge they take in its tail.", "These states are calculated without spin–orbit coupling, which would split In 5p."], "caution": "Some of these results are doubtful; see the notes after them.", "structure": {"cell": {"a": 4.423, "c": 17.302}, "sites": [["Mg", "1a", 0, 0, 0], ["Mg", "1b", 0, 0, 0.5], ["Mg", "2g", 0, 0, 0.2398], ["Mg", "4i", 0, 0.5, 0.1102], ["Mg", "4i", 0, 0.5, 0.3698], ["Pd", "1c", 0.5, 0.5, 0], ["In", "1d", 0.5, 0.5, 0.5], ["In", "2h", 0.5, 0.5, 0.2404]], "relaxed_in": "r²SCAN", "starting_structure": "a calculated one from the Alexandria database"}, "values": {"filled_shells": {"Pd 4d": {"electrons_per_atom": 9.7, "centre_eV": -3.08, "lower_mark_eV": -3.8, "upper_mark_eV": -2.1}, "In 5s": {"electrons_per_atom": 1.7, "centre_eV": -5.59, "lower_mark_eV": -7.7, "upper_mark_eV": -1.9}, "In 5p": {"electrons_per_atom": 3.6, "centre_eV": -2.5, "lower_mark_eV": -5.2, "upper_mark_eV": -0.5}}, "states_at_the_fermi_level_per_eV_per_atom": 0.38, "mean_states_per_eV_per_atom_in_ranges_from_the_fermi_level": {"−1.5 to 0 eV": 0.36, "−0.3 to 0 eV": 0.38, "0 to 0.3 eV": 0.35, "0 to 1.5 eV": 0.37}, "shares_at_the_fermi_level_percent": {"In 5p": 34, "In 5s": 3, "Pd 4d": 2, "the rest": 61}, "states_at_the_fermi_level_per_eV_per_atom_of_its_element": {"Pd 4d": 0.12, "In 5s": 0.057, "In 5p": 0.68}}, "ground_state": {"method": "r²SCAN", "program": "our DFT code", "energy_above_hull_meV_per_atom": 29, "magnetic_order": "none"}, "notes_on_the_results": {"notes": ["Within 1.5 eV of the Fermi level the density of states, per eV and atom and averaged over about 0.1 eV, is highest (0.42) at +1.00 eV. Within 1.5 eV of the Fermi level it is lowest (0.33) at −1.15 eV.", "The rest of the states lies in shells that aren't named, such as most elements' outer s, or in no orbital, as between the atoms. At the Fermi level it is so large that the named shells are a poor description. Most metals' empty p shells aren't projected on, so their neighbours' counts and shares take in part of that weight."]}, "run_times": {"this_property": ["Our DFT code, r²SCAN single point with density of states (16 atoms, 192 k-points, 900-point k-mesh for the density of states): 24 s on 16 vCPUs (AMD EPYC)."]}}